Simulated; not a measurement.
{"formula": "MgV2O5", "space_group": "Cmcm", "property": "quasiparticle band gap", "method": {"name": "G₀W₀ from r²SCAN, without phonons or spin–orbit coupling, but for the values that name the coupling", "program": "VASP 6.6.1", "known_error": "In our tests on 16 magnetic insulators of 3d metals, G₀W₀ from r²SCAN missed the measured gap, mostly an optical one, by 0.35 eV on average and by 1.1 at worst, and was usually too narrow."}, "notes": ["The d orbitals of V are filled as in the ground state, but neither r²SCAN nor G₀W₀ has a U.", "Whether the gap is direct is judged in the zone of the magnetic cell, which is twice as large as the crystal's primitive cell and folds its bands.", "Excitations within a partly filled d shell can absorb light far below this gap.", "VASP gives the quasiparticle levels, in the ground state's magnetic order, and our own scripts extrapolate them in k-points and basis and interpolate them between k-points.", "The remaining notes are on the crystal's structure and ground state.", "r²SCAN+U can choose the wrong magnetic order, or give one to a crystal that really has none.", "A U can give moments to a compound with one d electron that really has none, as it does the metal SrVO₃, and VO₂, whose ions really pair."], "caution": "Some of these results are doubtful; see the notes after them.", "values": {"band_gap_eV": 3.51, "gap_type": "indirect, but nearly direct", "least_direct_gap_eV": 3.53, "numerical_error_eV": 0.2, "band_gap_with_spin_orbit_eV": 3.51, "band_gap_in_r²SCAN_eV": 1.69, "quasiparticle_weight_at_valence_top": 0.71, "quasiparticle_weight_at_conduction_bottom": 0.72}, "structure": {"cell": {"a": 3.673, "b": 9.99, "c": 11.019}, "sites": [["Mg", "4c", 0, 0.1114, 0.25], ["V", "8f", 0, 0.1998, 0.5971], ["O", "4c", 0, 0.6982, 0.25], ["O", "8f", 0, 0.0408, 0.6273], ["O", "8f", 0, 0.2363, 0.078]], "relaxed_in": "r²SCAN+U (U = 1 eV on V)", "starting_structure": "a calculated one from the Materials Project"}, "ground_state": {"method": "r²SCAN+U", "program": "our DFT code", "energy_above_hull_meV_per_atom": 20, "band_gap_eV": 2.25, "magnetic_order": "antiferromagnetic"}, "notes_on_the_results": {"notes": ["Other k-points, in another valley or along a flat band, lie so near an edge in energy that whether the gap is direct is too close to tell.", "By their charge within the atoms' spheres, at the nearest k-points that were calculated, the states at the top are 78% V d and 11% O p, and those at the bottom 73% V d and 11% O p. In these runs r²SCAN's own gap is 1.69 eV. The electrons' permittivity ε∞, in the RPA on r²SCAN's orbitals, is 3.6 on the finest mesh. The quasiparticles' weights Z are 0.71 at the top and 0.72 at the bottom.", "Convergence: meshes of 3 and 8 k-points, with the screening and the empty bands cut off at 100 eV, put the two edge states 3.62 eV apart. Extrapolating the mesh changes that by −0.01 eV, and extrapolating the basis by −0.10 eV. These steps are numerical, and only their sum is G₀W₀'s gap. The basis's effect was found on a coarse mesh, in the chemical cell with parallel spins, with cutoffs of up to 390 eV, and carried to these states by a fit on their orbitals. The gap's numerical error is about ±0.20 eV, mostly from the basis.", "With spin–orbit coupling and the spins along c, the gap is 3.51 eV. The shifts are those of like states in self-consistent r²SCAN+U, at the edges' k-points and others near them in energy. That run has a U of 4 eV, starts from the collinear filling of the d orbitals, and tries no other."]}, "run_times": {"this_property": ["Our DFT code, r²SCAN+U single point with band energies (32 atoms, 96 k-points, bands at 1 k-point, spin-polarised): 17 s on 16 vCPUs (AMD EPYC)."]}}